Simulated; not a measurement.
{"formula": "YbAg", "space_group": "Pm-3m", "property": "phonon spectrum", "method": {"name": "harmonic phonons by finite displacements in r²SCAN", "program": "The DFT code for the forces and phonopy 4.13 for the interpolation, with our own scripts for the force constants and sums", "known_error": "In our tests on crystals that r²SCAN makes metals without moments, the entropy at 298 K was typically 2% from the measured one and at worst 13% too low (13 crystals), the highest optical frequency at Γ, without any longitudinal shift, typically 4% and at worst 14% (14), and the zone's boundary wasn't tested."}, "notes": ["The force constants are from frozen waves at 6 distinct wavevectors, on a superlattice that is at least 12 Å across.", "The electrons are smeared by 0.15 eV, which weakens any anomaly that comes from the Fermi surface.", "The sums over the modes are given whether or not the crystal survives to each temperature, and leave out anharmonicity, thermal expansion and the electrons' part.", "The k-points can move a metal's low modes far: in our tests a denser mesh raised one by half in one metal, and made a large imaginary one real in another.", "An instability that the Fermi surface causes between the calculated wavevectors could be missed, as could a weak one to a uniform strain.", "The Debye temperature is that of a Debye spectrum with the same mean frequency, and can lie far from the usual one, which rests on the sound waves.", "The dispersion's lines are in the reciprocal axes of the conventional cell, and run from Γ up to the wave that doubles the primitive cell. A point with * is interpolated, which is least sure for the lowest branches, and can make a real mode imaginary.", "The values leave out spin–orbit coupling.", "The remaining notes are on the crystal's structure and ground state.", "r²SCAN binds trivalent Yb too weakly, by about 0.6 eV for each Yb atom beyond its usual error, and divalent YbCl₂ by 0.4, in our tests against measurement. It also puts Yb's filled 4f levels too high, which narrows the gap of a compound of divalent Yb or closes it."], "caution": "The crystal's structure or ground state is in some doubt; see the notes after the results.", "structure": {"cell": {"a": 3.617}, "sites": [["Yb", "1a", 0, 0, 0], ["Ag", "1b", 0.5, 0.5, 0.5]], "relaxed_in": "r²SCAN", "starting_structure": "a measured one from the Crystallography Open Database"}, "values": {"has_imaginary_modes": false, "highest_frequency_cm-1": 113, "optical_frequencies_at_gamma_cm-1": [105, 105, 105], "frequencies_at_zone_boundary_cm-1": {"M": [37, 37, 62, 85, 113, 113], "X": [62, 62, 75, 84, 84, 98], "R": [71, 71, 71, 103, 103, 103]}, "dispersion_cm-1": {"(ζ, 0, 0)": {"ζ = 0": [0, 0, 0, 106, 106, 106], "ζ = 1/8*": [20, 20, 30, 103, 104, 104], "ζ = 1/4*": [39, 39, 56, 98, 98, 99], "ζ = 3/8*": [54, 54, 71, 90, 90, 97], "ζ = 1/2": [62, 62, 75, 84, 84, 98]}, "(ζ, ζ, 0)": {"ζ = 0": [0, 0, 0, 106, 106, 106], "ζ = 1/8*": [21, 28, 46, 98, 102, 105], "ζ = 1/4": [33, 50, 79, 82, 93, 105], "ζ = 3/8*": [37, 52, 61, 86, 105, 110], "ζ = 1/2": [37, 37, 62, 85, 113, 113]}, "(ζ, ζ, ζ)": {"ζ = 0": [0, 0, 0, 106, 106, 106], "ζ = 1/8*": [29, 29, 55, 94, 103, 103], "ζ = 1/4*": [53, 53, 65, 89, 98, 98], "ζ = 3/8*": [60, 67, 67, 100, 100, 101], "ζ = 1/2": [71, 71, 71, 103, 103, 103]}}, "density_of_states": {"bin_width_cm-1": 10, "percent_of_modes": [0, 0, 1, 5, 11, 11, 12, 9, 15, 12, 20, 2]}, "mean_frequency_cm-1": 76, "mean_frequency_by_element_cm-1": {"Yb": 78, "Ag": 74}, "debye_temperature_of_the_mean_frequency_K": 146, "widest_gap_cm-1": 0, "zero_point_energy_meV_per_atom": 14.1, "vibrational_free_energy_meV_per_atom": {"50 K": 12, "100 K": 2, "200 K": -34, "298 K": -81, "600 K": -273, "1000 K": -587}, "vibrational_entropy_J_per_K_mol_atoms": {"50 K": 11.6, "100 K": 25.5, "200 K": 41.8, "298 K": 51.6, "600 K": 68.9, "1000 K": 81.6}, "isochoric_heat_capacity_J_per_K_mol_atoms": {"50 K": 16.9, "100 K": 22.4, "200 K": 24.3, "298 K": 24.6, "600 K": 24.9, "1000 K": 24.9}, "isochoric_specific_heat_at_298_K_J_per_g_K": 0.175, "mean_on_site_force_constant_N_per_m": {"Yb": 68, "Ag": 38}, "rms_displacement_along_one_axis_at_298_K_Å": {"Yb": 0.107, "Ag": 0.134}, "rms_displacement_along_one_axis_at_0_K_Å": {"Yb": 0.038, "Ag": 0.049}}, "ground_state": {"method": "r²SCAN", "program": "dft", "energy_above_hull_meV_per_atom": 0, "magnetic_order": "none"}, "notes_on_the_results": {"notes": ["The zone's boundary is listed only where a wave doubles the cell. The softest mode there has 69% of its kinetic energy on Ag and 31% on Yb. Ag moves furthest.", "The spectrum has no gap wider than 6 cm⁻¹.", "The remaining notes are on the crystal's structure and ground state.", "Spin–orbit coupling takes the ground state's density of states at the Fermi level from 1.02 to 1.82 per eV per atom. So large a change may come from a sharp peak, and is then unreliable."]}, "run_times": {"this_property": ["r²SCAN single point (2 atoms, 6,912 k-points): 8 s on 4 vCPUs (AMD EPYC).", "r²SCAN single point, 7 runs: from 43 s (2 atoms, 6,912 k-points) to 2.7 min (8 atoms, 1,728 k-points) on 16 vCPUs, summing to 11 min.", "phonopy, phonon spectrum and thermal properties from given force constants (2 atoms): 1 s on 4 vCPUs (AMD EPYC).", "phonopy, phonon density of states from given force constants (2 atoms): 2 s on 4 vCPUs (AMD EPYC).", "phonopy, phonon dispersion from given force constants (2 atoms): 2 s on 4 vCPUs (AMD EPYC).", "Together these used 2.9 vCPU-hours."]}}